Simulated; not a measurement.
{"formula": "Cu2.25Ag0.75AsS4", "space_group": "Pmn2_1", "property": "random alloy", "of": {"alloy": "(Cu1-xAgx)3AsS4", "x": 0.25}, "method": {"name": "r²SCAN on a special quasirandom cell of 96 atoms, at 0 K and without the entropy of mixing; the gap is HSE06's without spin–orbit coupling, self-consistent on one k-point, plus what a dense mesh adds in the end members, and with degenerate band edges averaged", "program": "The DFT code, and icet 4.0 for the arrangement", "known_error": "In our tests on 80 compounds of Cu or Ag, HSE06 missed the measured gap by 0.35 eV on average, and was usually too narrow; in 15 alloys, mostly of tetrahedral semiconductors, its bowing was 0.2 eV off on average."}, "notes": ["A point with no name holds a band edge of an end member, and in the alloy may lie on a valley's slope.", "The distances are means over each shared site's 4 nearest atoms.", "Ag is spread evenly over 2 kinds of site, though real atoms may prefer one.", "Coordinates of k are in the reciprocal axes of the conventional cell."], "structure": {"cell": {"a": 7.506, "b": 6.532, "c": 6.243}, "sites": [[{"Cu": 0.75, "Ag": 0.25}, "2a", 0, 0.1577, 0], [{"Cu": 0.75, "Ag": 0.25}, "4b", 0.2479, 0.3259, 0.5097], ["As", "2a", 0, 0.8277, 0.5011], ["S", "2a", 0, 0.1474, 0.3755], ["S", "2a", 0, 0.8245, 0.859], ["S", "4b", 0.2438, 0.6632, 0.3818]], "relaxed_in": "r²SCAN", "starting_structure": "one between the relaxed Cu3AsS4 and Ag3AsS4, both begun in the structure of Cu3AsS4, which is a measured one from the Crystallography Open Database"}, "values": {"band_gap_eV": 0.98, "band_gap_with_spin_orbit_eV": null, "gap_type": "direct", "valence_top_at": "Γ", "conduction_bottom_at": "Γ", "gaps_to_the_conduction_edge_at_other_points_eV": {"near k = (0, 0, 0.34)": 1.16, "zone-boundary point k = (0, 0, 0.5)": 1.23, "near k = (0, 0.5, 0.25)": 1.38}, "bowing_at_this_x_eV": 0.62, "end_members_gaps_in_this_structure_eV": {"Cu3AsS4": 0.94, "Ag3AsS4": 1.57}, "mixing_energy_meV_per_atom": 15.0, "interaction_parameter_eV_per_shared_site": 0.213, "formation_energy_eV_per_atom": -0.235, "density_g_per_cm3": 4.63, "volume_Å3_per_atom": 19.13, "volume_above_vegards_law_percent": -0.1, "mean_nearest_neighbour_distances_Å": {"Cu–S": 2.3, "Ag–S": 2.5}}, "ground_state": {"method": "r²SCAN", "program": "dft", "energy_above_hull_meV_per_atom": 37}, "notes_on_the_results": {"notes": ["The gap with spin–orbit coupling has no value, since an end member's gap in r²SCAN is too narrow for the coupling's change to be told. Taken as it stands, the coupling's change of −0.01 eV would give 0.97 eV.", "Among measured and predicted phases the hull is of Cu9As4S12 (R3), AgS2 (Pa-3) and Ag2S (Cmcm), and lies 22 meV per atom below the end members in this structure, from which the mixing energy is taken.", "The structure is the supercell's average, in Cu3AsS4's symmetry, and the atoms lie up to 0.30 Å from its sites. A learned potential took the relaxation's first steps, and DFT finished it.", "The formation energy is relative to fcc Ag, fcc Cu, black As (not its usual form) and orthorhombic S₈."]}, "run_times": {"this_property": ["The learned potential PET-MAD, first guess at the structure, which DFT may not use, 2 runs (16 atoms): 10 to 11 s each on 4 vCPUs.", "r²SCAN single point, 5 runs (16 atoms): from 17 s (48 k-points, light settings) to 48 s (192 k-points) on 4 vCPUs (AMD EPYC), summing to 2.6 min.", "r²SCAN relaxation (16 atoms, 72 k-points, 5 steps): 14 s on 16 vCPUs (AMD EPYC).", "r²SCAN single point with band energies (16 atoms, 96 k-points, bands at 95 k-points): 19 s on 16 vCPUs (AMD EPYC).", "r²SCAN single point with band energies (16 atoms, 96 k-points, bands at 4 k-points): 24 s on 4 vCPUs (AMD EPYC).", "r²SCAN single point, 7 runs (16 atoms): from 34 s (48 k-points) to 57 s (128 k-points) on 4 vCPUs (Intel Xeon), summing to 5.4 min.", "r²SCAN relaxation, 3 runs: from 8 s (16 atoms, 48 k-points, 7 steps) to 63 s (96 atoms, 2×2×2 k-mesh, 5 steps) on 16 vCPUs, summing to 1.7 min.", "r²SCAN single point with band energies, 2 runs: 39 s (16 atoms, 72 k-points, bands at 93 k-points) and 88 s (96 atoms, 1 k-point, bands at 5 k-points) on 16 vCPUs (Intel Xeon).", "r²SCAN single point with band energies, 3 runs (16 atoms): from 13 s (6 k-points, bands at 5 k-points) to 25 s (72 k-points, bands at 4 k-points) on 4 vCPUs (Intel Xeon), summing to 57 s.", "The learned potential PET-MAD, relaxations of the shaken end members, with the choice of their supercell (96 atoms): 63 s on 4 vCPUs (Intel Xeon).", "HSE06 single point with band energies, 4 runs (16 atoms, bands at 5 k-points): from 47 s (54 k-points) to 60 s (6 k-points) on 16 vCPUs (Intel Xeon), summing to 3.5 min.", "icet and the learned potential PET-MAD, search for a special quasirandom structure, and its relaxation to start DFT from (96 atoms): 74 s on 4 vCPUs (Intel Xeon).", "r²SCAN+SOC single point with band energies (16 atoms, 6 k-points, bands at 5 k-points): 43 s on 4 vCPUs (Intel Xeon).", "r²SCAN+SOC single point with band energies (16 atoms, 6 k-points, bands at 5 k-points): 19 s on 16 vCPUs (Intel Xeon).", "HSE06 single point with unfolded bands (96 atoms, 1 k-point, bands at 5 k-points): 30 min on 32 vCPUs (Intel Xeon).", "Together these used 19 vCPU-hours.", "Its runs, timed or not, include those on its pure end members."]}}